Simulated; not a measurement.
{"formula": "Ti3W2MoB4", "space_group": "Amm2", "property": "orbital make-up of the electronic states", "method": {"name": "r²SCAN, with Löwdin's projections of the states", "program": "our DFT code", "known_error": "In our tests on 61 crystals, our DFT code and VASP agreed within 0.05 eV on a centre and 1 point on a share nine times in ten, but another choice of orbitals often changes a share by 10 to 60% of itself, and typically moves a centre by 0.1 eV, or by 0.3 for an early metal's d and 0.7 for a metal's p."}, "notes": ["Our DFT code projects the states on free atoms' orbitals, made orthogonal by Löwdin's method, and our own script averages over energy, so counts and shares are approximate.", "A shell's centre is the mean energy of the middle 80% of its filled states, over all its element's atoms, and its marks are the means around their 10% and 90% points. Its count includes its share of the bonds, so a formally empty shell has one too.", "Energies are from the Fermi level, and states are counted down to −17 eV. A shell may have gaps between its marks, so its centre is a mean and needn't be a level. Weight in a distant band can pull a mark far out, and the centre too.", "Densities of states are of both spins, and are converged to about 5%, except beside narrow peaks and in dips. Those at the Fermi level are averaged over about 0.1 eV, so beside a steep edge they take in its tail.", "The rest of the states lies in shells that aren't named, such as most elements' outer s, or in no orbital, as between the atoms. Most metals' empty p shells aren't projected on, so their neighbours' counts and shares take in part of that weight.", "These states are calculated without spin–orbit coupling, which would split W 5d."], "values": {"filled_shells": {"Ti 3d": {"electrons_per_atom": 2.9, "centre_eV": -1.97, "lower_mark_eV": -5.2, "upper_mark_eV": -0.4}, "W 5d": {"electrons_per_atom": 4.9, "centre_eV": -3.05, "lower_mark_eV": -6.7, "upper_mark_eV": -0.9}, "Mo 4d": {"electrons_per_atom": 5.2, "centre_eV": -2.88, "lower_mark_eV": -6.3, "upper_mark_eV": -0.9}, "B 2p": {"electrons_per_atom": 2.6, "centre_eV": -3.91, "lower_mark_eV": -7.4, "upper_mark_eV": -1.7}}, "states_at_the_fermi_level_per_eV_per_atom": 0.32, "mean_states_per_eV_per_atom_in_ranges_from_the_fermi_level": {"−1.5 to 0 eV": 0.53, "−0.3 to 0 eV": 0.36, "0 to 0.3 eV": 0.31, "0 to 1.5 eV": 0.33}, "shares_at_the_fermi_level_percent": {"Ti 3d": 46, "W 5d": 21, "Mo 4d": 13, "B 2p": 11, "the rest": 9}, "states_at_the_fermi_level_per_eV_per_atom_of_its_element": {"Ti 3d": 0.49, "W 5d": 0.33, "Mo 4d": 0.41, "B 2p": 0.086}}, "structure": {"cell": {"a": 3.155, "b": 8.385, "c": 8.539}, "sites": [["Ti", "2a", 0, 0, 0], ["Ti", "4e", 0.5, 0.2496, 0.076], ["W", "4d", 0, 0.1766, 0.3264], ["Mo", "2a", 0, 0, 0.6465], ["B", "2b", 0.5, 0, 0.2163], ["B", "2b", 0.5, 0, 0.4349], ["B", "4e", 0.5, 0.1095, 0.8252]], "relaxed_in": "r²SCAN", "starting_structure": "a calculated one, made by putting other elements into a structure from the Materials Project or the Crystallography Open Database and relaxing it with the learned potential PET-OMat"}, "ground_state": {"method": "r²SCAN", "program": "our DFT code", "energy_above_hull_meV_per_atom": 41, "magnetic_order": "none"}, "notes_on_the_results": {"notes": ["Within 1.5 eV of the Fermi level the density of states, per eV and atom and averaged over about 0.1 eV, is highest (0.78) at −0.95 eV. It stays above half of that from −1.38 to −0.23 eV. Within 1.5 eV of the Fermi level it is lowest (0.20) at +0.70 eV."]}, "run_times": {"this_property": ["Our DFT code, r²SCAN single point with density of states (10 atoms, 396 k-points, 2,541-point k-mesh for the density of states): 27 s on 16 vCPUs (AMD EPYC)."]}}